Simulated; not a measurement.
{"material": "amorphous SiO₂/largely crystalline HfO₂ with an oxide layer of 75% Yb and 25% Sr", "family": "dipole layers between amorphous silica and largely crystalline hafnia", "design": {"dopant": "Yb", "codopant": "Sr", "share": 25}, "added_cations_1e14_per_cm2": {"Sr": 1.81, "Yb": 5.44}, "method": "Learned potentials made this structure. NEP89 quenched the two films, and PET-MAD relaxed them, and then, with every mass set to 25 u, melted the middle of the stack at 5000 K, held it at 3200 K for 4.5 ps, cooled it to 1400 K in 9 ps and then to 100 K, and relaxed it. r²SCAN in VASP at 420 eV (PAW, Γ point, dipole correction) then relaxed it for up to 12 steps, towards 0.12 eV/Å. Atoms tagged 0 stayed where the potentials put them, and those tagged 2 moved as one body. A threshold shift is the vacuum step of a blank, which is the same stack with a layer of HfO₂, less this stack's. The learned potential is poor for open 4f shells, so it melted Lu in place of Yb, and only the DFT relaxation tells the two apart. There Yb is trivalent, with its 4f electrons held in the core, so their levels are left out of the gap. Our DFT code has no PAW file of Eu, Gd or Yb with 4f in the core, so VASP calculated these cells. The undoped ones are our DFT code's.", "check_against_measurements": "This method missed its check: for six elements, differences between mean shifts were 0.32 V off, where 0.25 was allowed and predicting no change gives 0.44. That supports a large change's direction, and not its size. The other quantities are unchecked. Measured with Sr alone, in other stacks: the most negative of five caps of unknown dose (Kirsch et al., Applied Physics Letters, 2008), whose shifts were 0.25 to 0.6 V in size (Sivasubramani et al., VLSI Symposium 2007). No measured shift was compared for Yb.", "limits": "There is no silicon channel, gate metal or fixed charge, and the layer was put at the interface by hand. The potentials have no explicit long-range electrostatics. PET-MAD's energies favour large dipoles more than r²SCAN's do, so it probably exaggerates differences between layers. The slab's free faces can set its gap. The melt's height is fixed by an assumed volume for each oxide, which the added thickness mostly repeats.", "note": "This is one small glass. Its step scatters from glass to glass by 0.6 to 1.2 V, depending on the layer, so only the mean of many is a prediction. A state's shares are of its weight inside VASP's PAW spheres, and another division would give other shares.", "zero_of_the_shifts": "The blank only adds HfO₂ to HfO₂, which should shift nothing, yet its vacuum step lies 0.26 ± 0.05 V from that of the stack with no layer, for an unknown cause. So the zero of these shifts is unsure by about that much, and those from the blank were mostly more negative than the measured ones.", "threshold_shift_of_all_cells_V": {"mean": -0.468, "standard_error": 0.078, "cells": 127, "mean_from_the_stack_with_no_layer": -0.205}, "r2SCAN": {"vacuum_step_hafnia_less_silica_eV": -0.695, "slab_gap_eV": 3.832, "highest_filled_state_shares": {"Si": 0.0, "O": 0.94, "Hf": 0.0, "Yb": 0.05, "Sr": 0.0}, "lowest_empty_state_shares": {"Si": 0.0, "O": 0.14, "Hf": 0.85, "Yb": 0.0, "Sr": 0.0}, "threshold_shift_V": -0.723, "largest_force_left_eV_per_angstrom": 0.225, "dopants": {"Sr": {"effective_coordination_number": 4.8, "oxygen_bond_angstrom": 2.565, "share_of_its_oxygens_on_Si": 0.91, "share_of_its_oxygens_on_Hf": 0.18}, "Yb": {"effective_coordination_number": 5.07, "oxygen_bond_angstrom": 2.18, "share_of_its_oxygens_on_Si": 0.65, "share_of_its_oxygens_on_Hf": 0.39}}, "Si_O_Si_bridges": 37, "oxygens_on_one_Si": 22, "O_O_bonds": 0}, "structure_from_the_learned_potentials": {"cell_angstrom": [10.5, 10.5, 29.0], "elements": "Si O O Si Si Si Si O O Si Si O Si O O O O O O Si O O Si O O O O Si O Si O Si O O O O O O Si O O O Si O Si O Si Si O Si O Si Si O O Si O O O O O O O Si O Si O O O O O O O O O Hf Hf Hf O O O Hf O Hf O Hf O Hf Hf Hf O O O Hf O O Hf Hf O O Hf Hf O O O Hf O O Hf O O Hf O O O O O Hf Hf O O Hf O O Hf O O Hf Hf O O O O O O O O O O O Hf O O O Yb Sr O O O Yb Sr O O O Yb Yb O Yb O O O O Yb", "tags": "0001100000110101011101100110010111110111010011111000110111100100101010101212122222122221221121121121212111221112112121221122122221112112112111221111111111111111111", "positions_angstrom": [[0.76, 0.581, 6.037], [4.452, 4.374, 8.203], [8.65, 3.185, 6.926], [3.404, 3.812, 16.745], [9.835, 5.362, 10.477], [4.683, 7.5, 6.736], [5.706, 1.906, 6.129], [0.191, 9.733, 6.743], [2.17, 0.05, 5.384], [8.631, 1.666, 6.337], [6.15, 7.237, 10.679], [4.516, 7.716, 10.549], [9.533, 9.768, 7.886], [9.175, 6.55, 13.361], [4.379, 6.017, 6.123], [10.442, 8.444, 11.773], [1.183, 1.844, 6.962], [1.626, 2.043, 11.044], [9.428, 9.084, 14.14], [8.107, 1.875, 12.449], [5.341, 3.475, 5.865], [5.664, 10.347, 9.729], [6.343, 5.088, 18.852], [3.704, 10.429, 7.639], [3.813, 7.754, 8.092], [5.629, 9.996, 12.656], [10.192, 6.839, 9.723], [9.352, 4.511, 7.53], [2.787, 3.875, 6.226], [1.61, 7.088, 15.433], [4.206, 8.718, 5.746], [10.013, 7.895, 13.256], [10.284, 9.547, 9.332], [3.325, 3.371, 15.258], [7.156, 3.168, 12.349], [7.533, 0.752, 11.364], [7.197, 1.58, 5.586], [6.986, 8.579, 11.017], [3.205, 4.358, 9.314], [6.01, 6.047, 11.713], [8.646, 0.603, 7.579], [1.026, 5.636, 15.864], [1.56, 3.396, 7.173], [2.054, 3.38, 8.719], [3.249, 7.418, 9.558], [1.039, 7.352, 13.856], [0.31, 8.258, 10.217], [3.24, 2.163, 11.011], [1.978, 8.268, 10.093], [7.62, 7.162, 7.885], [9.89, 1.242, 5.344], [4.726, 0.668, 8.669], [6.397, 10.101, 11.228], [4.369, 2.91, 17.765], [8.622, 8.436, 7.882], [0.694, 1.962, 12.385], [6.839, 6.697, 9.265], [3.738, 1.448, 9.65], [3.768, 3.725, 10.681], [9.582, 4.357, 9.126], [0.354, 4.46, 6.894], [1.056, 0.592, 13.167], [4.675, 0.869, 5.409], [4.265, 4.461, 6.578], [0.477, 5.03, 11.54], [3.661, 10.243, 6.014], [2.766, 5.877, 9.54], [8.454, 5.859, 7.301], [0.277, 1.462, 16.089], [5.608, 1.663, 7.746], [3.92, 1.677, 12.349], [6.298, 7.531, 6.998], [9.877, 6.854, 18.078], [6.576, 1.622, 23.654], [4.77, 8.629, 20.101], [5.138, 1.621, 22.128], [3.89, 9.627, 16.38], [10.393, 5.116, 22.124], [6.25, 10.37, 21.841], [9.021, 5.115, 23.592], [3.724, 6.876, 21.649], [10.388, 1.62, 22.125], [6.876, 3.641, 18.286], [5.136, 8.622, 22.134], [3.722, 10.374, 21.646], [7.723, 10.369, 23.226], [8.982, 3.361, 21.641], [0.847, 8.605, 18.321], [7.726, 6.868, 23.227], [7.727, 3.366, 23.224], [4.092, 7.991, 17.677], [7.26, 1.262, 16.528], [3.765, 8.626, 23.606], [8.608, 7.086, 19.544], [4.997, 5.084, 19.812], [8.976, 6.871, 21.642], [3.594, 10.298, 19.549], [6.023, 1.673, 18.026], [1.324, 8.621, 23.653], [3.218, 7.238, 15.206], [2.473, 6.871, 23.231], [8.704, 3.348, 19.521], [6.259, 3.369, 21.833], [10.09, 1.693, 19.918], [7.582, 1.474, 19.367], [3.373, 3.261, 19.59], [1.01, 3.368, 21.833], [6.582, 5.117, 23.654], [0.757, 1.545, 18.104], [10.163, 4.912, 19.916], [2.264, 1.604, 19.574], [2.475, 3.368, 23.227], [4.876, 0.03, 17.993], [7.615, 8.751, 19.26], [1.002, 6.87, 21.84], [2.388, 5.024, 19.665], [1.0, 10.372, 21.84], [3.533, 7.048, 19.4], [2.471, 10.372, 23.23], [9.017, 8.62, 23.597], [2.177, 10.308, 17.758], [0.813, 5.199, 18.238], [3.766, 1.621, 23.603], [3.731, 3.367, 21.645], [5.122, 6.699, 16.17], [6.251, 6.871, 21.843], [1.33, 5.118, 23.653], [10.387, 8.621, 22.126], [5.142, 5.118, 22.13], [7.63, 5.271, 19.868], [5.482, 8.701, 15.46], [10.083, 8.596, 20.031], [8.973, 10.371, 21.639], [1.983, 3.464, 17.648], [1.872, 6.862, 18.192], [6.577, 8.62, 23.656], [2.273, 8.698, 19.79], [2.654, 9.973, 14.816], [1.324, 1.624, 23.655], [4.861, 1.671, 20.005], [8.728, 10.328, 19.587], [6.398, 6.306, 17.824], [3.77, 5.119, 23.598], [9.016, 1.615, 23.599], [7.466, 5.224, 13.259], [3.694, 8.466, 13.084], [6.094, 5.822, 14.784], [8.986, 4.087, 14.474], [3.905, 5.296, 17.068], [6.489, 0.007, 14.705], [6.623, 4.072, 10.209], [1.243, 3.048, 13.466], [10.055, 10.318, 18.07], [4.726, 0.805, 15.439], [0.513, 10.156, 15.003], [8.904, 2.469, 15.746], [0.968, 8.355, 16.248], [0.272, 4.931, 13.714], [8.393, 5.302, 11.146], [9.807, 3.274, 17.825], [9.64, 2.151, 11.971], [8.12, 1.289, 13.974], [3.014, 1.615, 14.201]]}, "structure_after_r2SCAN": {"cell_angstrom": [10.5, 10.5, 29.0], "elements": "Si O O Si Si Si Si O O Si Si O Si O O O O O O Si O O Si O O O O Si O Si O Si O O O O O O Si O O O Si O Si O Si Si O Si O Si Si O O Si O O O O O O O Si O Si O O O O O O O O O Hf Hf Hf O O O Hf O Hf O Hf O Hf Hf Hf O O O Hf O O Hf Hf O O Hf Hf O O O Hf O O Hf O O Hf O O O O O Hf Hf O O Hf O O Hf O O Hf Hf O O O O O O O O O O O Hf O O O Yb Sr O O O Yb Sr O O O Yb Yb O Yb O O O O Yb", "tags": "0001100000110101011101100110010111110111010011111000110111100100101010101212122222122221221121121121212111221112112121221122122221112112112111221111111111111111111", "positions_angstrom": [[0.76, 0.581, 6.037], [4.452, 4.374, 8.203], [8.65, 3.185, 6.926], [3.534, 3.956, 16.532], [9.863, 5.4, 10.435], [4.683, 7.5, 6.736], [5.706, 1.906, 6.129], [0.191, 9.733, 6.743], [2.17, 0.05, 5.384], [8.631, 1.666, 6.337], [6.157, 7.227, 10.668], [4.533, 7.73, 10.537], [9.533, 9.768, 7.886], [9.212, 6.555, 13.327], [4.379, 6.017, 6.123], [10.38, 8.478, 11.716], [1.183, 1.844, 6.962], [1.62, 2.039, 10.943], [9.409, 9.099, 14.105], [8.153, 1.893, 12.319], [5.341, 3.475, 5.865], [5.685, 10.322, 9.679], [6.486, 5.197, 18.62], [3.704, 10.429, 7.639], [3.813, 7.754, 8.092], [5.675, 10.051, 12.563], [10.222, 6.859, 9.66], [9.352, 4.511, 7.53], [2.787, 3.875, 6.226], [1.711, 7.166, 15.275], [4.206, 8.718, 5.746], [10.001, 7.926, 13.206], [10.305, 9.57, 9.312], [3.467, 3.546, 15.037], [7.167, 3.162, 12.247], [7.599, 0.745, 11.251], [7.197, 1.58, 5.586], [7.019, 8.564, 10.977], [3.204, 4.358, 9.32], [6.021, 6.007, 11.661], [8.646, 0.603, 7.579], [1.145, 5.707, 15.732], [1.56, 3.396, 7.173], [2.054, 3.38, 8.719], [3.258, 7.423, 9.559], [1.07, 7.428, 13.728], [0.315, 8.277, 10.186], [3.228, 2.16, 10.985], [1.992, 8.285, 10.108], [7.62, 7.162, 7.885], [9.89, 1.242, 5.344], [4.726, 0.668, 8.669], [6.455, 10.1, 11.15], [4.512, 3.039, 17.529], [8.622, 8.436, 7.882], [0.68, 1.984, 12.27], [6.837, 6.684, 9.25], [3.761, 1.451, 9.643], [3.766, 3.716, 10.683], [9.582, 4.357, 9.126], [0.354, 4.46, 6.894], [0.978, 0.608, 13.062], [4.675, 0.869, 5.409], [4.265, 4.461, 6.578], [0.53, 5.087, 11.473], [3.661, 10.243, 6.014], [2.783, 5.882, 9.552], [8.454, 5.859, 7.301], [0.475, 1.598, 15.881], [5.608, 1.663, 7.746], [3.852, 1.61, 12.322], [6.298, 7.531, 6.998], [10.009, 6.947, 17.892], [6.706, 1.73, 23.397], [4.897, 8.736, 19.857], [5.268, 1.729, 21.871], [3.974, 9.756, 16.202], [10.523, 5.225, 21.867], [6.38, 10.478, 21.584], [9.151, 5.223, 23.335], [3.854, 6.985, 21.392], [10.518, 1.729, 21.868], [7.012, 3.745, 18.057], [5.265, 8.73, 21.877], [3.852, 10.482, 21.389], [7.853, 10.478, 22.969], [9.112, 3.469, 21.384], [0.972, 8.703, 18.136], [7.856, 6.977, 22.97], [7.856, 3.474, 22.967], [4.167, 8.125, 17.471], [7.355, 1.329, 16.352], [3.894, 8.734, 23.349], [8.716, 7.214, 19.308], [5.145, 5.165, 19.586], [9.106, 6.979, 21.385], [3.713, 10.381, 19.321], [6.137, 1.788, 17.842], [1.454, 8.73, 23.396], [3.303, 7.333, 14.99], [2.603, 6.979, 22.974], [8.837, 3.458, 19.289], [6.389, 3.477, 21.576], [10.228, 1.785, 19.686], [7.719, 1.589, 19.148], [3.508, 3.374, 19.355], [1.139, 3.477, 21.576], [6.712, 5.225, 23.397], [0.9, 1.651, 17.901], [10.302, 4.987, 19.687], [2.409, 1.72, 19.336], [2.605, 3.477, 22.97], [4.98, 0.16, 17.78], [7.756, 8.884, 18.996], [1.132, 6.979, 21.583], [2.525, 5.124, 19.434], [1.13, 10.48, 21.583], [3.651, 7.152, 19.166], [2.601, 10.48, 22.973], [9.146, 8.729, 23.34], [2.295, 10.396, 17.582], [0.95, 5.308, 18.026], [3.896, 1.73, 23.346], [3.861, 3.476, 21.388], [5.213, 6.843, 15.975], [6.381, 6.98, 21.586], [1.459, 5.226, 23.396], [10.517, 8.73, 21.869], [5.272, 5.226, 21.873], [7.779, 5.388, 19.622], [5.555, 8.812, 15.296], [10.193, 8.725, 19.795], [9.102, 10.48, 21.382], [2.123, 3.568, 17.428], [1.986, 6.974, 18.001], [6.706, 8.728, 23.4], [2.4, 8.789, 19.588], [2.642, 10.089, 14.724], [1.454, 1.732, 23.398], [5.001, 1.795, 19.769], [8.867, 10.447, 19.333], [6.495, 6.431, 17.612], [3.9, 5.228, 23.342], [9.146, 1.724, 23.342], [7.517, 5.214, 13.172], [3.534, 8.743, 12.863], [6.174, 5.881, 14.664], [9.056, 4.118, 14.357], [3.999, 5.446, 16.897], [6.55, 0.095, 14.572], [6.669, 4.087, 10.11], [1.251, 3.076, 13.34], [10.186, 10.427, 17.805], [4.765, 0.903, 15.245], [0.501, 10.203, 14.927], [9.01, 2.518, 15.597], [1.052, 8.418, 16.092], [0.333, 4.978, 13.618], [8.424, 5.353, 11.108], [9.934, 3.345, 17.606], [9.654, 2.234, 11.802], [8.241, 1.309, 13.841], [2.947, 1.726, 14.166]]}, "run_times": ["melt and quench of 2 cells with the learned potential PET-MAD, 64 runs (163 atoms): 2,283 to 5,986 s each on 4 vCPUs (AMD EPYC, Intel Xeon).", "r²SCAN relaxation in VASP, 127 runs (163 atoms): 1,312 to 5,011 s each on 16 vCPUs (AMD EPYC, Intel Xeon).", "HSE06 single point in VASP, 4 runs (163 atoms): 970 to 1,998 s each on 16 vCPUs (AMD EPYC)."]}